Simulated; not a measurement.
{"formula": "C6H2PO2F5", "space_group": "P2_1", "property": "band gap", "method": {"name": "HSE06, without phonons or spin–orbit coupling, but for the values that name the coupling", "program": "dft", "known_error": "In our tests on crystals of molecules or rare-gas atoms, HSE06's gap was 2 to 4.6 eV narrower than our G₀W₀'s and 3.8 narrower than one measured band gap, though 0.3 above one edge of absorption."}, "notes": ["HSE06's band edges were sought on its k-mesh, at points where the ground state's bands lie at or near their edges, and where its own levels pointed to a narrower gap. So a place that symmetry doesn't fix is usually taken from those bands, and is only rough.", "Coordinates of k are in the reciprocal axes of the conventional cell."], "values": {"band_gap_eV": 5.04, "gap_type": "indirect", "valence_top_at": "Γ", "conduction_bottom_at": "near k = (0, 0.46, 0.35)", "least_direct_gap_eV": 5.11, "least_direct_gap_at": "near k = (0, 0.46, 0.35)", "band_gap_with_spin_orbit_eV": 5.05}, "structure": {"cell": {"a": 5.934, "b": 5.814, "c": 10.704, "beta": 93.9}, "sites": [["C", "2a", 0.0971, 0, 0.3838], ["C", "2a", 0.1105, 0.1921, 0.7899], ["C", "2a", 0.1014, 0.6468, 0.2688], ["C", "2a", 0.116, 0.5479, 0.671], ["C", "2a", 0.216, 0.3946, 0.7565], ["C", "2a", 0.2062, 0.7979, 0.3543], ["H", "2a", 0.1, 0.2289, 0.0557], ["H", "2a", 0.472, 0.0007, 0.8872], ["P", "2a", 0.2457, 0.0184, 0.9137], ["O", "2a", 0.1363, 0.7888, 0.9229], ["O", "2a", 0.2561, 0.1721, 0.0327], ["F", "2a", 0.1966, 0.1471, 0.4644], ["F", "2a", 0.2199, 0.7426, 0.643], ["F", "2a", 0.214, 0.455, 0.244], ["F", "2a", 0.42, 0.4458, 0.8088], ["F", "2a", 0.4102, 0.7513, 0.4072]], "relaxed_in": "r²SCAN+rVV10", "starting_structure": "a calculated one from the Materials Cloud three-dimensional crystals database, as copied in the data set Massive Atomic Diversity"}, "ground_state": {"method": "r²SCAN+rVV10", "program": "dft", "energy_above_hull_meV_per_atom": 462, "band_gap_eV": 4.15, "magnetic_order": "none"}, "notes_on_the_results": {"notes": ["The gap with spin–orbit coupling is HSE06's, plus the 0.01 eV that the coupling adds to the gap in r²SCAN on this structure."]}, "run_times": {"this_property": ["HSE06 single point with band energies (32 atoms, 18 k-points, bands at 9 k-points): 38 s on 16 vCPUs (AMD EPYC).", "r²SCAN single point (32 atoms, 36 k-points): 25 s on 4 vCPUs (AMD EPYC).", "r²SCAN single point (32 atoms, 120 k-points): 19 s on 16 vCPUs (AMD EPYC).", "r²SCAN single point with band energies, 2 runs (32 atoms, 36 k-points): 14 s (bands at 28 k-points) and 31 s (bands at 85 k-points) on 16 vCPUs (AMD EPYC).", "r²SCAN+SOC single point with band energies (32 atoms, 36 k-points, with a search for the band edges over many further k-points): 91 s on 16 vCPUs (AMD EPYC).", "Together these used 53 vCPU-minutes.", "Of these, the runs added for a study of the band edges with spin–orbit coupling (methods run: r²SCAN, r²SCAN+SOC) used 43 vCPU-minutes.", "A calculation may also rest on runs that weren't added for it."]}}